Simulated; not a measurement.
{"material": "amorphous Si₈₉Ti₁₁ oxide", "nominal_atomic_percent": {"O": 66.67, "Si": 29.67, "Ti": 3.67}, "how_its_cells_were_made": "The learned potential PET-MAD-S 1.6 cooled 6 melts of about 100 atoms (starting temperature 4400 to 4500 K) at 96 to 99 K/ps, with its pressure corrected to DFT's, to 45% of their starting temperature, and then to 300 K in a few ps. VASP, in r²SCAN+rVV10 without spin, then relaxed each glass's atoms and volume at 0 K. Springs kept the hot anions from pairing. So fast a quench leaves more disorder than a real glass has, and the composition may really crystallise or unmix.", "cell": "Number 2 of 6. One cell's values scatter about the glass's.", "atoms_in_the_cell": {"O": 66, "Si": 30, "Ti": 3}, "structure": {"method": "A learned potential's quench, last relaxed in r²SCAN+rVV10 by our DFT code.", "cubic_cell_side_angstrom": 11.237, "positions_angstrom": {"O": [[2.5, 10.84, 5.38], [5.49, 7.0, 9.21], [4.0, 1.27, 6.17], [0.11, 5.94, 3.76], [3.43, 2.46, 1.14], [2.66, 4.91, 1.28], [9.19, 9.3, 10.82], [0.3, 9.26, 6.29], [4.07, 9.2, 2.87], [7.0, 1.77, 2.27], [5.36, 4.07, 0.82], [3.3, 7.34, 1.2], [5.97, 6.68, 2.52], [3.64, 4.18, 10.23], [7.5, 4.14, 3.06], [1.77, 6.45, 10.51], [5.87, 7.61, 5.95], [7.73, 10.67, 3.18], [1.4, 2.01, 5.8], [5.53, 10.9, 1.52], [2.98, 5.75, 8.2], [10.49, 3.22, 5.2], [4.86, 4.04, 7.88], [10.03, 10.38, 2.0], [9.47, 1.4, 6.75], [5.11, 10.07, 5.48], [9.12, 6.3, 2.21], [0.6, 6.81, 1.48], [2.89, 6.53, 3.76], [6.46, 9.18, 10.32], [1.98, 0.55, 7.89], [4.29, 0.48, 3.59], [0.84, 1.98, 1.01], [8.04, 7.2, 9.72], [7.94, 3.59, 0.61], [7.02, 5.67, 7.57], [6.8, 4.91, 10.01], [10.02, 11.15, 8.69], [3.72, 8.63, 9.84], [8.94, 2.17, 9.59], [1.3, 6.98, 5.8], [6.38, 2.35, 10.11], [3.25, 8.49, 6.52], [10.4, 0.46, 11.09], [9.23, 7.65, 6.27], [8.03, 2.54, 4.93], [8.27, 5.33, 5.19], [8.9, 10.08, 6.6], [0.27, 2.08, 9.28], [7.93, 0.01, 0.63], [7.59, 7.98, 1.09], [0.89, 2.78, 3.32], [7.48, 0.53, 8.24], [9.61, 2.42, 2.24], [10.95, 4.44, 1.59], [9.86, 9.34, 4.32], [7.77, 7.7, 3.91], [1.72, 4.5, 5.13], [9.83, 0.7, 4.26], [1.36, 8.08, 8.23], [7.26, 3.07, 7.73], [5.37, 9.29, 7.92], [2.47, 3.04, 8.31], [2.81, 11.22, 1.46], [6.1, 4.13, 5.57], [2.46, 1.17, 10.36]], "Si": [[9.42, 10.62, 0.52], [2.33, 1.36, 0.73], [6.56, 3.7, 11.03], [3.76, 3.93, 0.57], [1.55, 6.01, 4.55], [9.49, 1.94, 5.25], [11.18, 2.89, 2.02], [7.0, 0.19, 1.93], [7.46, 2.01, 8.93], [4.88, 8.79, 6.45], [7.61, 7.06, 2.42], [5.26, 8.62, 9.38], [3.46, 4.28, 8.63], [2.39, 0.91, 6.38], [9.35, 10.6, 3.46], [1.81, 1.72, 9.0], [2.03, 6.37, 0.86], [7.47, 4.03, 4.68], [10.23, 1.19, 9.67], [9.97, 9.05, 5.91], [4.13, 10.73, 2.31], [6.27, 4.22, 7.18], [6.89, 6.21, 9.12], [10.71, 5.91, 2.27], [7.83, 8.42, 10.79], [8.91, 0.12, 7.54], [4.09, 0.01, 5.11], [1.6, 8.3, 6.65], [0.84, 3.18, 4.88], [8.07, 2.96, 2.08]], "Ti": [[4.21, 7.38, 2.73], [7.67, 7.01, 5.57], [2.62, 7.26, 9.18]]}}, "density": {"method": "The volume that VASP's r²SCAN+rVV10 gave after the learned potential's quench.", "known_error": "It was 4% from the measured density (root mean square) in 45 oxide glasses and dense films.", "g_per_cm3": 2.39}, "thermal_conductivity": {"method": "Calculated by the harmonic theory of Allen and Feldman, in r²SCAN+rVV10 without spin, by our plane-wave PAW DFT code. That relaxed the cell's atoms again at its volume, to 0.003 eV/Å, and found its force constants by perturbation theory, at 500 eV and Γ. They were interpolated to 4×4×4 wavevectors, with the long-ranged forces of the Born charges. A mode's diffusivity sums its couplings to the others by the heat flux, and we gave that sum's delta function a Gaussian's standard deviation of 1.5 meV, which is four spacings of the lower half of the modes. The modes have Bose–Einstein statistics, and the structure is frozen at every temperature. Anharmonicity, the long free paths of sound waves, any electrons' heat and a film's interfaces are left out.", "known_error": "It usually reads low, and it failed its check on films. For about 55 bulk oxide glasses at room temperature, it gave a median 0.8 of the measured value, and 0.65 to 1.1 for eight in ten. About a quarter of those were measured as diffusivities, which we multiplied by our own heat capacities. For 19 oxide and nitride films the median was 0.8 too, but that range was 0.5 to 1.6, and it predicted the changes between one laboratory's films no better than assuming none. In–Zn and In–Ga–Zn oxides read 0.45 to 0.75, and no oxide of Hf or Zr could be checked. Other temperatures are nearly unchecked, and the cold values can be much lower still, as Si₃N₄'s was at 100 K.", "at_300_k_w_per_m_k": 0.876, "along_x_y_and_z_at_300_k_w_per_m_k": [0.887, 0.792, 0.948], "by_temperature_w_per_m_k": {"100 K": 0.439, "150 K": 0.606, "200 K": 0.724, "250 K": 0.81, "300 K": 0.876, "400 K": 0.967, "500 K": 1.03, "600 K": 1.06}}, "dielectric_response": {"method": "Perturbation theory in r²SCAN+rVV10 by our DFT code, on a shifted 2×2×2 mesh, with the ions' part from the harmonic modes at Γ. One soft mode can dominate that part in a cell.", "known_error": "These weren't themselves checked against measurements. In 356 oxide cells both constants were a median 2% above those of a method in VASP, whose static constant erred by about 25% against measured oxides. That one was 1.6 to 1.8 times too high for five of nine films with much La or Zr, and only 0.4 to 0.6 of the four highest measured constants, those of Nb₂O₅, SrTa₂O₆, LaLuO₃ and a bismuth borate.", "electronic_dielectric_constant": 2.36, "static_dielectric_constant": 4.44, "mean_born_charges_e": {"O": -1.66, "Si": 3.28, "Ti": 3.7}}, "run_times": ["r²SCAN+rVV10 relaxation, perturbation theory with a field and Allen–Feldman sums in our DFT code (99 atoms): 418 s on 16 vCPUs (AMD EPYC)."]}